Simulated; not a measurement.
{"formula": "InSb", "space_group": "Cmcm", "property": "Bader charges", "method": {"name": "r²SCAN+rVV10, with Bader's analysis of the density", "program": "our DFT code", "known_error": "In our tests on over 100 crystals, our DFT code's and VASP's mean charges of an element differed by 0.01 e in the median, and by about 0.3 e at most, in perchlorates, where our DFT code's match a calculation with all the electrons."}, "notes": ["Sites are numbered by element in the order of the structure's list, and are given only where an element's atoms differ by 0.05 e or more.", "A Bader charge is not an oxidation state: in a salt it's usually smaller, and in an alloy it also counts how the atoms share the space.", "Our own script averages the atoms' charges, and gives any maximum of the density on a bond between two like atoms of a non-metal or metalloid to those atoms.", "Electrons between the atoms, as in an electride, count as an atom's unless the density has a maximum there.", "The values leave out spin–orbit coupling.", "The remaining notes are on the crystal's structure and ground state.", "A real form can lie above another if it is made at high pressure or temperature. DFT can also misrank two forms, as r²SCAN puts rutile above anatase, and hcp Co above bcc."], "structure": {"cell": {"a": 6.008, "b": 6.187, "c": 18.036}, "sites": [["In", "4c", 0, 0.0574, 0.25], ["In", "8f", 0, 0.4291, 0.0891], ["Sb", "4c", 0, 0.5546, 0.25], ["Sb", "8f", 0, 0.0707, 0.576]], "relaxed_in": "r²SCAN+rVV10", "starting_structure": "a calculated one from the Materials Project"}, "values": {"mean_charges_e": {"In": 0.42, "Sb": -0.42}, "charges_of_unlike_sites_e": {"Sb1": -0.54, "Sb2": -0.37}, "mean_basin_volumes_Å3": {"In": 23.9, "Sb": 32.0}}, "ground_state": {"method": "r²SCAN+rVV10", "program": "our DFT code", "energy_above_hull_meV_per_atom": 136, "magnetic_order": "none"}, "notes_on_the_results": {"notes": ["The remaining notes are on the crystal's structure and ground state.", "The crystal lies 136 meV per atom above another structure of this formula, a measured one (COD 9008853) in space group F-43m."]}, "run_times": {"this_property": ["Our DFT code, r²SCAN+rVV10 single point with Bader charges (12 atoms, 256 k-points): 16 s on 16 vCPUs (AMD EPYC)."]}}